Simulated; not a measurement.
{"material": "amorphous As₃₃Ag₁₇S₅₀", "nominal_atomic_percent": {"Ag": 17.0, "As": 33.0, "S": 50.0}, "how_its_cells_were_made": "The learned potential PET-MAD-S 1.6 cooled 6 melts of about 100 atoms (starting temperature 1100 to 1300 K) at 12 to 15 K/ps, under 1 GPa and with its pressure corrected to DFT's, to 45% of their starting temperature, and then to 300 K in a few ps. VASP, in r²SCAN+rVV10 without spin, then relaxed each glass's atoms and volume at 0 K. The melts were cooled under a load, which was chosen to bring six trial glasses near their measured densities. So fast a quench leaves more disorder than a real glass has, and the composition may really crystallise or unmix.", "cell": "Number 4 of 6. One cell's values scatter about the glass's.", "atoms_in_the_cell": {"Ag": 17, "As": 33, "S": 50}, "structure": {"method": "A learned potential's quench, last relaxed in r²SCAN+rVV10 by our DFT code.", "cubic_cell_side_angstrom": 13.157, "positions_angstrom": {"Ag": [[4.0, 0.85, 6.32], [10.16, 0.51, 1.16], [9.01, 4.81, 12.89], [3.92, 7.56, 4.53], [6.96, 1.74, 1.55], [9.13, 7.28, 2.92], [6.6, 8.92, 5.4], [5.97, 0.3, 3.91], [11.93, 7.17, 12.54], [11.4, 0.49, 4.92], [3.68, 12.29, 1.53], [5.69, 12.27, 7.86], [5.61, 10.5, 11.26], [5.92, 5.23, 12.8], [4.78, 10.64, 3.72], [1.32, 6.47, 2.49], [4.59, 4.36, 4.15]], "As": [[11.84, 12.21, 8.86], [9.35, 4.78, 5.74], [2.53, 11.99, 11.38], [0.83, 6.41, 6.16], [6.06, 7.48, 1.62], [0.04, 10.03, 1.46], [10.64, 9.26, 5.54], [6.95, 3.16, 7.2], [1.0, 10.2, 10.54], [1.42, 12.1, 4.18], [11.13, 4.07, 9.33], [8.83, 12.13, 6.23], [8.59, 8.48, 12.33], [0.26, 4.11, 1.03], [5.32, 6.67, 9.37], [4.35, 2.86, 9.26], [5.05, 8.65, 7.8], [0.75, 1.86, 8.21], [3.77, 2.7, 1.12], [3.19, 7.76, 12.3], [0.95, 2.56, 4.1], [12.49, 5.05, 11.16], [10.18, 10.48, 3.31], [3.08, 7.43, 8.63], [1.74, 5.08, 10.33], [8.02, 2.0, 10.98], [7.19, 11.2, 0.7], [10.69, 3.26, 2.84], [5.74, 2.99, 11.38], [12.22, 12.8, 12.4], [8.77, 11.89, 10.05], [1.46, 9.65, 6.61], [8.91, 6.88, 9.26]], "S": [[2.05, 2.45, 6.58], [6.73, 11.47, 5.64], [5.79, 2.46, 5.4], [6.01, 6.76, 3.76], [11.95, 0.72, 10.43], [9.29, 10.45, 0.15], [13.12, 10.97, 5.54], [10.79, 6.03, 8.26], [2.86, 5.79, 7.1], [9.67, 10.33, 7.29], [4.38, 10.39, 8.98], [2.01, 4.56, 3.91], [12.31, 3.23, 12.41], [2.71, 5.53, 12.36], [8.2, 5.2, 10.46], [1.24, 12.99, 12.95], [3.32, 11.75, 5.35], [11.47, 12.3, 2.9], [11.72, 5.17, 2.18], [1.98, 10.41, 2.73], [8.12, 0.01, 8.16], [3.74, 1.17, 2.79], [12.21, 10.67, 11.55], [4.83, 1.38, 12.66], [2.35, 2.93, 10.5], [0.25, 2.08, 1.91], [4.12, 0.69, 9.01], [3.76, 10.75, 12.8], [6.62, 9.67, 2.4], [9.14, 2.72, 6.74], [5.6, 3.87, 1.76], [7.28, 5.34, 6.54], [0.05, 8.11, 7.57], [7.85, 12.68, 2.25], [11.89, 0.69, 7.35], [5.44, 7.47, 11.48], [10.21, 8.18, 10.76], [7.57, 10.07, 9.95], [9.6, 7.01, 0.6], [8.85, 2.37, 13.05], [1.59, 8.06, 4.75], [0.74, 8.03, 0.62], [7.27, 13.03, 11.31], [8.75, 4.16, 3.56], [11.85, 3.05, 4.82], [0.9, 11.49, 8.65], [3.81, 7.69, 1.37], [11.73, 8.88, 2.75], [12.94, 3.91, 7.96], [8.93, 7.83, 5.24]]}}, "density": {"method": "The volume that VASP's r²SCAN+rVV10 gave after the learned potential's quench.", "known_error": "It was about 4% under the measured density in 32 chalcogenide glasses and films.", "g_per_cm3": 4.31}, "thermal_conductivity": {"method": "Calculated by the harmonic theory of Allen and Feldman, in r²SCAN+rVV10 without spin, by our plane-wave PAW DFT code. That relaxed the cell's atoms again at its volume, to 0.003 eV/Å, and found its force constants by perturbation theory, at 420 eV and Γ. They were interpolated to 4×4×4 wavevectors. The long-ranged forces of the Born charges are left out in this cell, where the filled and empty levels at that k-point, which may be a defect's, lie within 0.5 eV, and the levels there are smeared by 0.05 eV. A mode's diffusivity sums its couplings to the others by the heat flux, and we gave that sum's delta function a Gaussian's standard deviation of 0.51 meV, which is four spacings of the lower half of the modes. The modes have Bose–Einstein statistics, and the structure is frozen at every temperature. Anharmonicity, the long free paths of sound waves, any electrons' heat and a film's interfaces are left out.", "known_error": "It usually reads low, and it failed its check on changes. For about 35 chalcogenide glasses and films at room temperature, it gave a median of about 0.75 of the measured value, and 0.6 to 1.15 for eight in ten. Most bulk selenides read about 0.7, as did Ge₂Sb₂Te₅, the best-measured film, while one laboratory's films and two Te-rich glasses mostly read high. It followed the changes among bulk Ge–Ga–Se glasses, but among like tellurides it did worse than assuming none. Other temperatures are unchecked, and many such glasses soften or crystallise below 600 K.", "at_300_k_w_per_m_k": 0.212, "along_x_y_and_z_at_300_k_w_per_m_k": [0.188, 0.217, 0.231], "by_temperature_w_per_m_k": {"100 K": 0.178, "150 K": 0.196, "200 K": 0.204, "250 K": 0.209, "300 K": 0.212, "400 K": 0.215, "500 K": 0.216, "600 K": 0.217}}, "run_times": ["r²SCAN+rVV10 relaxation, perturbation theory and Allen–Feldman sums in our DFT code (100 atoms): 819 s on 16 vCPUs (AMD EPYC)."]}